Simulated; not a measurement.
{"formula": "Sr5RhAu2", "space_group": "C2/c", "property": "plasma frequency and Fermi velocity", "method": {"name": "r²SCAN", "program": "The DFT code and BoltzTraP2 26.3.1", "known_error": "In our tests on 28 metals, its plasma frequencies missed the measured ones by 13% in the median and were mostly too high, most of all in the magnets Fe and FeSn, at 1.7 and 2.6 times the measured."}, "notes": ["BoltzTraP2 interpolated the bands from 2353 irreducible k-points. The sums over the Fermi surface are at 300 K, without spin–orbit coupling. The plasma frequency is Drude's, unscreened. All electrons are taken to have one mean free path λ, which isn't calculated. Correlations that make electrons heavier are left out."], "values": {"plasma_frequency_eV": 1.87, "rms_fermi_velocity_1e5_m_per_s": 2.78, "resistivity_times_mean_free_path_1e-16_ohm_m2": 43.2, "lowest_plasma_frequency_eV": 1.62, "highest_plasma_frequency_eV": 2.02, "resistivity_times_mean_free_path_along_best_axis_1e-16_ohm_m2": 39.1, "resistivity_times_mean_free_path_along_worst_axis_1e-16_ohm_m2": 54.2}, "structure": {"cell": {"a": 17.812, "b": 7.472, "c": 8.237, "beta": 96.53}, "sites": [["Sr", "4e", 0, 0.0724, 0.25], ["Sr", "8f", 0.0958, 0.3917, 0.921], ["Sr", "8f", 0.2167, 0.0764, 0.3102], ["Rh", "4c", 0.25, 0.25, 0], ["Au", "8f", 0.0988, 0.2116, 0.572]], "relaxed_in": "r²SCAN", "starting_structure": "a calculated one from the Alexandria database"}, "ground_state": {"method": "r²SCAN", "program": "dft", "energy_above_hull_meV_per_atom": 30, "magnetic_order": "none"}, "notes_on_the_results": {"notes": ["The plasma frequency is 2.02 eV along b, 1.93 at 5° from c and 1.62 at 5° from the normal to the bc plane, with a root mean square of 1.87. On their own k-mesh, these sums have 0.59 states per eV and atom at the Fermi level.", "The resistivity times λ is 39.1 × 10⁻¹⁶ Ω m² at 6° from c, 39.4 along b and 54.2 at 6° from the normal to the bc plane, with a harmonic mean of 43.2."]}, "run_times": {"this_property": ["r²SCAN single point with band energies, 11 runs (16 atoms, 100 k-points): from 19 s (bands at 50 k-points) to 88 s (bands at 784 k-points) on 16 vCPUs, summing to 10 min.", "BoltzTraP2, band interpolation and Boltzmann transport, 5 runs (16 atoms, 8 bands): from 2 s (321 irreducible k-points) to 26 s (2,353 irreducible k-points) on 4 vCPUs (AMD EPYC), summing to 41 s.", "Together these used 2.8 vCPU-hours."]}}